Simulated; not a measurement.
{"film": "amorphous In–Al–Zn oxide (In:Al:Zn = 3:1:2)", "defect": "one H in an oxygen vacancy", "series": "Single H atoms in oxygen vacancies in amorphous In–Al–Zn oxide (In:Al:Zn = 3:1:2), from site to site", "method": "Plane-wave PAW DFT in our DFT code, at the one k-point (¼, ¼, ¼) and at the film's own fixed lattice. r²SCAN found the structures, with the middle of a smooth cutoff at 330 eV in the searches and then at 540 eV. HSE06, DD-PBE0 and HISS are single points at those structures, at 510 eV. DD-PBE0 has 1/ε∞ = 0.274 of exact exchange, by the film's calculated ε∞, and HISS is a double range-separated hybrid. An even number of electrons was relaxed without spin, and then tested for a lower magnetic state in r²SCAN, but in the hybrids only at saddles with a narrow gap. \"HSE06, relaxed\" is no single point, but has each structure converged again in HSE06. At each charge DFT relaxed starting structures about the site, and for a full shell that stayed there a learned potential proposed more. The lowest form at the site was taken, which needn't be the lowest in the cell. Where hops were searched, it then settled, step by step, into any lower minimum that it reaches with its electrons kept, either over less than 0.2 eV or, if that minimum is no hop away, by a way no higher than its lowest hop. Values are for the settled form unless they say otherwise. Only forms with the H on metal were searched, and a hydroxyl beside trapped electrons may lie lower, as one did by 1.1 eV in r²SCAN in a cell of amorphous SnO₂. Further electrons count as the defect's if a metal within 4.2 Å of the H has a good share of them, so their trap may be a new bond beside it. Some starts at −1 moved metals, an O or the H by 1 to 3 Å to make room for one, and how fast such a form arises is unknown. The learned potential followed up only the first round of those starts, and only where that gave a new or lower form. A formation energy has the Fermi level at the conduction edge, counts O from ½O₂ and H from ½H₂ at rest, and has Kumagai and Oba's correction for a charge's images. A level (q/q′) is the Fermi level at which those charges tie. Levels are counted from the same method's conduction edge in the perfect cell, with its atoms at rest, so a negative one is in the gap and a positive one in the band. That edge is at Γ, from a 2×2×2 mesh. Electrons that spread over more than a quarter of the atoms are the band's, and give no value. Atoms' shares and charges, lengths and harmonic wavenumbers are r²SCAN's. A free energy adds the ideal gas and three modes for each atom that comes or goes, and no other change in the film's vibrations or edges. To see whether the glass itself had relaxed, each full shell's form was undone, with any missing O put back in the best of up to 25 holes. A form one hop away wasn't, and may include such a gain. It's the end of one of the lowest few hops, and others may end lower. A metal counts as bonded to O and to H within 2.65 and 2.45 Å for In, 2.35 and 2.2 Å for Al and 2.5 and 2.25 Å for Zn. A bond to O is broken or made if it passes that by 0.15 Å on both sides. Coordinates are in Å from the O, the vacant site, the H or the middle of two H.", "film's_making": "The film is modelled by 6 cubic and periodic cells of 154 atoms, with no surface and no hydrogen of their own. They're fully oxidised (In at +3, Al at +3, Zn at +2), so no cation dopes them, and they have no carriers. A learned potential cooled each from a melt, at 30 K/ps from 1,900 to 700 K, at no pressure. Its cations began mixed at random, and cells so small can't show whether they would separate. r²SCAN relaxed the cells to zero pressure, though a cube keeps a shear stress, mostly of 1 to 2 GPa, and aged them: it put a vacancy (neutral, and +2) or a proton at each O, or a hydride beside each metal atom, relaxed, undid that and relaxed again, and kept forms that were over 0.04 eV lower with no O–O or metal–metal bond. A wider search can still find lower ones. A sputtered or ALD film isn't made so, and its structure may differ.", "known_errors": "A random sample of defects was repeated, across some tens of amorphous oxides of In or Sn with various other cations. At the same structures, 34 r²SCAN levels differed in VASP by 0.03 eV, and 70 formation energies by 0.05 (root mean squares; 2 and 4% of the gap). From each method's conduction edge, 136 levels lay on average 0.53 eV higher in r²SCAN than in the RPA with G₀W₀'s edge, and 0.38 higher in HSE06 (20 and 14% of G₀W₀'s gap). DD-PBE0's and HISS's differed from the RPA's by 2 and 4% of it (root mean squares), though their gaps are 19 and 23% wider. None of those was a one-electron level, or that of a hydroxyl's own search. The following tests are of the same methods in amorphous In–Ga–Zn oxides, and not in this film. At 34 sites r²SCAN's search was repeated with twice the effort and another seed. Of their 60 forms, 49 kept their energy within 0.05 eV. Seven came out lower, by up to 0.4 eV (about 30% of r²SCAN's gap), and four higher, by up to 0.75. Forms in five compositions were relaxed again in cells eight times as large, in r²SCAN at the lower cutoff and with no new search. Some bare vacancies then gave their electrons to the band, and fell by 0.4 to 1.5 eV (30% of r²SCAN's gap or more), so the small cell can hold forms that a film wouldn't. They were all three neutral ones whose filled level lay within 0.3 eV of the conduction edge, three of 13 from there to 0.7, and seven of nine at +1 within 0.6, but none of 13 deeper forms. With electrons kept at the defect, 39 levels moved by 0.05 eV (root mean square; 4% of that gap), and 81 formation energies by 0.06, but 20 others, in which more than five atoms move over 0.5 Å, by 0.18 (15%). Those tests were made before starts that rearrange the film were added at −1. With about twice the starts, that form's energy then stayed within 0.05 eV at 11 of 16 sites, fell at two, by up to 0.7 eV (about half of r²SCAN's gap), and rose at three, by up to 0.5. In cells eight times as large, 20 forms with two electrons trapped beside one H were relaxed again too. Five of the nine whose filled level lay over r²SCAN's conduction edge or within 0.3 eV of it gave them to the band, but none of 11 deeper ones. With their electrons kept, their levels moved by 0.05 eV (root mean square; 3% of r²SCAN's gap).", "lab_check": "Nothing that this method gives for defects in this film has been checked against measurements. Against six measured amorphous oxides with Sn or Mg, HSE06's gaps were on average 31% too narrow, and HISS's and DD-PBE0's 12 and 15% off (root mean squares). What follows is of the same method in oxides of In, Ga and Zn alone. We found no measured thermodynamic level or formation energy of this defect in an amorphous film, so those and their trends with composition are unchecked. In crystalline ZnO, r²SCAN makes H on an O site a shallow donor, as is observed. Five of hydrogen's harmonic wavenumbers in crystalline ZnO and In₂O₃ were 5.3% from measured ones in r²SCAN (root mean square, with the stretches' anharmonicity taken out), which just misses our bar of 5%. This defect's two were 8% low and 5% high. HSE06's gap of amorphous InGaZnO₄ is 21% under measured ones, and DD-PBE0's and HISS's are 8 to 9% over.", "cell": {"atoms": "In33 Al11 Zn22 O88", "side_Å": 12.54, "film's_density_g/cm³": 5.88}, "site": "cell 2, site 101 (In3Al), an O that was chosen at random, apart from its cell's others", "that_O_in_the_perfect_film": {"its_metals_(and_how_many_O_each_has)": "Al at 1.92 Å (5 O), In at 2.13 Å (5 O), In at 2.14 Å (6 O), In at 2.55 Å (6 O)", "Bader_charge_e": -1.42, "electron's_potential_energy_over_the_mean_at_O_eV": 0.45, "atoms_within_3.5_Å_xyz": "O 0.00 0.00 0.00; Al -1.81 0.27 -0.55; In 0.75 1.42 1.40; In -0.10 -2.12 0.30; In 2.36 -0.74 -0.63; O -1.18 1.35 -1.89; O -2.00 -1.56 -0.73; O -2.21 1.08 1.11; O 1.78 -1.68 1.39; O 2.61 1.11 0.40; Zn -1.60 -0.01 2.57; O -0.14 3.04 0.37; O -1.20 -1.91 2.10; O 1.32 -2.42 -1.43; O 0.28 0.43 3.12; Al -0.61 2.93 -1.34"}, "cell's_gap_eV": {"r²SCAN": 1.33, "HSE06": 2.41, "DD-PBE0": 3.34, "HISS": 3.33, "HSE06, relaxed": 2.46}, "calculated_static_permittivity_in_the_correction": 13.8, "charges": [{"charge": "+1", "starting_structures": "28", "hydrogen_is": "H on metal", "hydrogen": [{"nearest_O_Å": 2.441, "its_metals": "In at 1.88 Å (4 O), In at 1.92 Å (5 O)", "Bader_charge_e": -0.45}], "from_the_chosen_site_Å": 1.42, "film's_change": {"furthest_move": "O by 1.11 Å", "move_over_0.5_Å": "11 O, 4 Zn and 1 In", "bonds_broken": "6 In–O and 5 Zn–O", "bonds_made": "3 In–O, 1 Al–O and 8 Zn–O"}, "atoms_within_3.5_Å_xyz": "H 0.00 0.00 0.00; In -0.61 -1.25 1.26; In 1.89 0.28 0.24; O -2.39 -0.44 0.23; O 1.48 -0.77 2.05; O 1.82 -1.88 -0.83; Al -2.38 1.34 0.29; O 1.91 1.59 -1.41; O -1.51 2.39 -0.88; O 1.75 2.20 1.40; O -0.37 0.01 -3.12; In 0.38 -1.90 -2.52; O -1.83 1.92 1.85; O -0.21 -3.24 0.92; O -1.18 -0.77 3.18", "H's_wavenumbers_cm⁻¹": [1405, 1182, 498], "formation_energy_eV": {"r²SCAN": 2.78, "HSE06": 2.71, "DD-PBE0": 3.12, "HISS": 3.35, "HSE06, relaxed": 2.75}, "of_which_the_images'_correction_in_r²SCAN_eV": 0.05, "a_lower_form_one_hop_away": {"hop": "from H on metal to a hydroxyl", "barrier_in_r²SCAN_eV": 1.05, "formation_energy_eV": {"r²SCAN": 2.68, "HSE06": 2.5, "DD-PBE0": 2.93, "HISS": 3.18, "HSE06, relaxed": 2.54}}, "to_add_for_a_free_energy_eV": {"note": "Those two gases can't be in equilibrium together. In H₂, water sets a far lower potential for O, which wasn't calculated."}}, {"charge": "0", "starting_structures": "11, of which 7 gave electrons to the conduction band and 1 trapped their charge elsewhere in the film", "hydrogen_is": "H on metal", "hydrogen": [{"nearest_O_Å": 2.599, "its_metals": "In at 1.93 Å (4 O), In at 2.03 Å (4 O)", "Bader_charge_e": -0.5}], "trapped_electrons": {"of_the_highest_filled_level": "In with 4 O has 24% (and gains 0.48 e), In with 4 O has 7% (and gains 0.22 e)", "closest_of_those_metals": "In–In at 3.11 Å, against 2.97 in the perfect film"}, "from_the_chosen_site_Å": 0.42, "film's_change": {"furthest_move": "Zn by 1.12 Å", "move_over_0.5_Å": "2 Zn and 4 O", "bonds_broken": "2 In–O and 3 Zn–O", "bonds_made": "1 In–O, 1 Al–O and 3 Zn–O"}, "trapped_electrons'_Kohn–Sham_level_eV": {"r²SCAN": 0.05, "HSE06": -0.42, "DD-PBE0": -1.24, "HISS": -0.91, "HSE06, relaxed": -0.49}, "formation_energy_eV": {"r²SCAN": 4.26, "HSE06": 4.15, "DD-PBE0": 4.2, "HISS": 4.56, "HSE06, relaxed": 4.15}}, {"charge": "−1", "starting_structures": "117, of which 76 gave electrons to the conduction band and 4 trapped their charge elsewhere in the film", "hydrogen_is": "H on metal", "hydrogen": [{"nearest_O_Å": 2.609, "its_metals": "In at 1.90 Å (4 O), In at 2.02 Å (4 O)", "Bader_charge_e": -0.5}], "trapped_electrons": {"of_the_highest_filled_level": "In with 4 O has 18% (and gains 0.58 e), In with 4 O has 16% (and gains 0.59 e)", "closest_of_those_metals": "In–In at 3.01 Å, against 3.90 in the perfect film"}, "from_the_chosen_site_Å": 0.35, "film's_change": {"furthest_move": "O by 1.90 Å", "move_over_0.5_Å": "4 O, 3 Zn and 1 In", "bonds_broken": "4 In–O and 4 Zn–O", "bonds_made": "1 In–O, 1 Al–O and 4 Zn–O"}, "atoms_within_3.5_Å_xyz": "H 0.00 0.00 0.00; In -0.09 -1.89 0.22; In 1.03 1.28 1.17; Al -2.08 0.31 -1.02; O -1.86 -1.45 -1.13; O -2.30 1.07 0.63; O 2.53 0.78 -0.19; O -1.02 1.24 -2.13; O 1.50 -1.66 1.59; Zn -1.72 0.14 2.21; O 0.07 2.89 0.09; O -1.44 -1.78 1.80; O -0.06 0.86 2.78; In 2.44 -0.97 -1.53; Al -0.45 2.84 -1.59", "H's_wavenumbers_cm⁻¹": [1322, 966, 657], "trapped_electrons'_Kohn–Sham_level_eV": {"r²SCAN": -0.5, "HSE06": -1.11, "DD-PBE0": -1.95, "HISS": -1.68, "HSE06, relaxed": -1.18}, "formation_energy_eV": {"r²SCAN": 4.28, "HSE06": 3.94, "DD-PBE0": 3.59, "HISS": 3.97, "HSE06, relaxed": 3.89}, "of_which_the_images'_correction_in_r²SCAN_eV": 0.08, "to_add_for_a_free_energy_eV": {"note": "Those two gases can't be in equilibrium together. In H₂, water sets a far lower potential for O, which wasn't calculated."}}], "level_(+1/−1)_from_the_conduction_edge_eV": {"r²SCAN": 0.75, "HSE06": 0.62, "DD-PBE0": 0.24, "HISS": 0.31, "HSE06, relaxed": 0.57}, "that_level_with_the_lower_forms_one_hop_away_eV": {"r²SCAN": 0.8, "HSE06": 0.72, "DD-PBE0": 0.33, "HISS": 0.4, "HSE06, relaxed": 0.68}, "stable_charge_at_the_conduction_edge,_before_any_hop": {"r²SCAN": "+1", "HSE06": "+1", "DD-PBE0": "+1", "HISS": "+1", "HSE06, relaxed": "+1"}, "those_methods_agree_on_it": true, "formation_energy_of_this_site's_vacancy_with_no_H,_before_any_settling_elsewhere,_by_charge_eV": {"+2": {"r²SCAN": 2.44, "HSE06": 2.47, "DD-PBE0": 3.31, "HISS": 3.53, "HSE06, relaxed": 2.54}, "0": {"r²SCAN": 3.44, "HSE06": 3.22, "DD-PBE0": 3.28, "HISS": 3.64}}, "energy_of_filling_it_from_H₂,_for_each_H,_with_electrons_at_the_conduction_edge_eV": {"from charge 0 to +1": {"r²SCAN": -0.66, "HSE06": -0.51, "DD-PBE0": -0.16, "HISS": -0.28}, "from charge +2 to +1": {"r²SCAN": 0.34, "HSE06": 0.24, "DD-PBE0": -0.18, "HISS": -0.17, "HSE06, relaxed": 0.21}}, "notes": ["At charge +1, the film doesn't go back once the defect is undone, but in r²SCAN stays 0.08 eV over where it began.", "At charge 0, in r²SCAN, HSE06 and relaxed HSE06, the highest filled level lies over the conduction edge or within 0.6 eV of it, so in a larger cell the band may take its electrons."], "note_on_the_runs": "A run of rough relaxations has up to four, with the time of all and the steps of the longest.", "run_times": ["rough r²SCAN relaxations of a search, in our DFT code, 83 runs (154 atoms): 57 to 1,724 s each on 4 vCPUs (AMD EPYC, AMD EPYC 9755, Intel Xeon).", "relaxations with a learned potential, and not DFT, 2 runs (154 atoms): 5 s each on one shared H100.", "r²SCAN relaxation and single point, in our DFT code, 7 runs (154 atoms): 122 to 840 s each on 8 vCPUs (AMD EPYC, AMD EPYC 9755, Intel Xeon).", "single points in HSE06, DD-PBE0, HISS, with the search for lower states, in our DFT code, 5 runs (154 atoms): 35 to 179 s each on one H100.", "HSE06 relaxation and single point, in our DFT code, 5 runs (154 atoms): 20 to 57 s each on one H100.", "r²SCAN force constants by finite differences, in our DFT code, 3 runs (154 atoms): 178 to 369 s each on 8 vCPUs (AMD EPYC, AMD EPYC 9755, Intel Xeon).", "the molecule O₂ in each method, in our DFT code (2 atoms): 195 s on 8 vCPUs (AMD EPYC).", "the molecule H₂ in each method, in our DFT code (2 atoms): 158 s on 8 vCPUs (AMD EPYC).", "single points in r²SCAN, HSE06, DD-PBE0, HISS, with the search for lower states, in our DFT code (154 atoms): 103 s on one H100.", "single points in HSE06, with the search for lower states, in our DFT code (154 atoms): 33 s on one H100."]}